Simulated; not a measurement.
{"formula": "Ca9In4H", "space_group": "I4/m", "property": "electric field gradients and quadrupole couplings", "method": {"name": "r²SCAN", "program": "dft", "known_error": "In our tests on 74 crystals, 83 quadrupole couplings of various elements lay typically 10% from the measured ones, and within 25% four times in five, though small ones can be far off."}, "notes": ["The gradients are for atoms at rest. Vzz is the tensor's principal value of largest size. A coupling is the size of eQVzz/h, for the isotope's tabulated quadrupole moment Q (Stone, IAEA, INDC(NDS)-0833, 2021). A site's number counts its element's sites in the structure's order.", "Spin–orbit coupling is left out, which can move the gradients at and beside In. In our tests it moved some heavy elements' by next to nothing, and Bi's in Bi₂Se₃ by over half.", "Our tests had no ²H."], "caution": "Some of these results are doubtful; see the notes after them.", "structure": {"cell": {"a": 12.497, "c": 5.37}, "sites": [["Ca", "2a", 0, 0, 0], ["Ca", "8h", 0.1135, 0.3778, 0], ["Ca", "8h", 0.3174, 0.5993, 0], ["In", "8h", 0.0995, 0.7621, 0], ["H", "2b", 0, 0, 0.5]], "relaxed_in": "r²SCAN", "starting_structure": "a calculated one, made by putting other elements into a structure from the Materials Project or the Crystallography Open Database and relaxing it with the learned potential PET-OMat"}, "values": {"sites": {"Ca1": {"Vzz_1e21_V_per_m2": 3.1, "asymmetry": 0.0, "isotope": "43Ca", "quadrupole_coupling_size_MHz": 3.06, "highest_NQR_line_MHz": 0.655}, "Ca2": {"Vzz_1e21_V_per_m2": 2.24, "asymmetry": 0.07, "isotope": "43Ca", "quadrupole_coupling_size_MHz": 2.21, "highest_NQR_line_MHz": 0.473}, "Ca3": {"Vzz_1e21_V_per_m2": 1.11, "asymmetry": 0.08, "isotope": "43Ca", "quadrupole_coupling_size_MHz": 1.09, "highest_NQR_line_MHz": 0.234}, "In": {"Vzz_1e21_V_per_m2": -10.2, "asymmetry": 0.89, "Vzz_axis": "along c", "isotope": "115In", "quadrupole_coupling_size_MHz": 190, "highest_NQR_line_MHz": 29.5}, "H": {"Vzz_1e21_V_per_m2": -0.04, "asymmetry": 0.0, "isotope": "2H", "quadrupole_coupling_size_MHz": 0.0031, "highest_NQR_line_MHz": 0.0023}}}, "ground_state": {"method": "r²SCAN", "program": "dft", "energy_above_hull_meV_per_atom": 8, "magnetic_order": "none"}, "notes_on_the_results": {"notes": ["By Löwdin's projections, In's p orbital along the axis of Vzz holds 1.09 electrons, and the two across it 0.93 each on average. These counts move charge from anions to cations, so they compare only between sites with like neighbours, and to about 0.03 electron. In our tests an imbalance of under 0.2 electron followed the gradient poorly.", "At Ca1, Ca2, Ca3 and H, a coarser mesh of k-points may change the gradient by up to a quarter, or by 0.04 × 10²¹ V/m² where it is small.", "Where the asymmetry is near 1, Vzz's sign and axis say little."]}, "run_times": {"this_property": ["r²SCAN single point with electric field gradients, 2 runs (14 atoms): 11 s (320 k-points) and 29 s (648 k-points) on 16 vCPUs (Intel Xeon).", "r²SCAN single point (14 atoms, 320 k-points): 23 s on 16 vCPUs (Intel Xeon).", "Together these used 17 vCPU-minutes."]}}